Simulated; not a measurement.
{"formula": "CaAlOsO6", "space_group": "P-31c", "property": "relaxed structure and formation energy", "method": {"name": "r²SCAN", "program": "dft", "known_error": "On oxides and halides in our tests, it missed measured formation enthalpies by 0.07 eV per atom and volumes by 1% on average. Its competing phases and elements may have used any of our builds. Put on one zero, their energies agreed within 0.13 meV per atom in nine of ten, but about one magnetic run in fifty ended in another state."}, "notes": ["A learned potential took the relaxation's first steps, and DFT finished it. No distortion of lower symmetry was looked for, except any that an order of spins or orbitals brings, so the crystal may be unstable against one.", "The values with spin–orbit coupling rest on a further run, with no atom moved and the spins started along c. All the others leave it out.", "The hull is built from a list of measured and predicted phases of these elements, in the same method. Most of those were relaxed by a learned potential and then loosely by DFT, which in a few left the potential's cell as it was.", "In our tests the cohesive energies of 22 transition metals missed by 0.4 eV per atom on average, and a compound carries its elements' errors in proportion.", "The formation energy is relative to fcc Ca, fcc Al, hcp Os and O₂ molecules.", "Our list of phases has no other structure of this formula, so none was compared.", "Without a U, r²SCAN can turn an insulating oxide or halide with moments into a metal.", "The magnetic orders were compared without spin–orbit coupling, which is strong on Os, and can change which is lowest.", "r²SCAN can give a metal moments that are too large, or that the real one lacks, and can choose the wrong order."], "caution": "Some of these results are doubtful; see the notes after them.", "values": {"formation_energy_eV_per_atom": -2.19, "energy_above_hull_meV_per_atom": 28, "cohesive_energy_eV_per_atom": 5.62, "band_gap_eV": 0.0, "states_at_fermi_level_per_eV_per_atom": 0.11, "unenhanced_sommerfeld_coefficient_mJ_per_K2_per_mol_of_atoms": 0.26, "density_g_per_cm3": 5.41, "volume_Å3_per_atom": 12.05, "magnetic_order": "ferromagnetic", "kind_of_order_is_decided_in_this_method": false, "net_moment_μB_per_formula_unit": 1.0, "formation_energy_with_spin_orbit_eV_per_atom": -2.193, "band_gap_with_spin_orbit_eV": 0.0, "states_at_fermi_level_with_spin_orbit_per_eV_per_atom": 0.18, "dimensions_of_bonding": 3, "is_polar": false, "nearest_neighbours_Å": {"Os–O": 1.88, "Al–O": 1.89, "Ca–O": 2.38}, "neighbours": {"Ca": "6 O at 2.38 Å [CaO₆ octahedron, angles 86 to 94°]", "Al": "6 O at 1.89 Å [AlO₆ octahedron, angles 80 to 96°]", "Os": "6 O at 1.88 Å [OsO₆ octahedron, angles 80 to 96°]", "O": "1 Os at 1.88 Å, 1 Al at 1.89 Å (Os–O–Al 100°) and 1 Ca at 2.38 Å"}, "shortest_distances_of_other_pairs_Å": {"Al–Os": 2.89, "Ca–Al": 3.82, "Ca–Os": 3.82}, "lowest_mixture_of_other_formulas": [{"formula": "OsO4", "space_group": "C2/c", "share_of_atoms": 0.333, "formation_energy_eV_per_atom": -1.023, "structure_is_from": "the Materials Project"}, {"formula": "Al2O3", "space_group": "R-3c", "share_of_atoms": 0.222, "formation_energy_eV_per_atom": -3.308, "structure_is_from": "the Materials Project"}, {"formula": "Ca3OsO6", "space_group": "P2_1/c", "share_of_atoms": 0.222, "formation_energy_eV_per_atom": -2.506, "structure_is_by_analogy": true}, {"formula": "Ca2AlOsO6", "space_group": "P2_1/c", "share_of_atoms": 0.222, "formation_energy_eV_per_atom": -2.631, "structure_is_by_analogy": true}], "energy_above_that_mixture_meV_per_atom": 28}, "structure": {"cell": {"a": 4.998, "c": 10.026}, "sites": [["Ca", "2b", 0, 0, 0], ["Al", "2c", "1/3", "2/3", 0.25], ["Os", "2d", "2/3", "1/3", 0.25], ["O", "12i", 0.0012, 0.3754, 0.6465]], "relaxed_in": "r²SCAN", "before_relaxation": {"source": "a calculated one from the Alexandria database", "space_group": "P-31c", "cell": {"a": 5.055, "c": 10.155}, "sites": [["Ca", "2b", 0, 0, 0], ["Al", "2c", "1/3", "2/3", 0.25], ["Os", "2d", "2/3", "1/3", 0.25], ["O", "12i", 0.0008, 0.372, 0.647]]}}, "notes_on_the_results": {"notes": ["The states at the Fermi level are averaged over about 0.1 eV. Its bands overlap so little that this average may be what gives it most of them, so they and the Sommerfeld coefficient are only rough.", "Through its 6 O, Ca shares corners with 6 Al and 6 Os. Through its 6 O, Al shares edges with 3 Os, and corners with 6 Ca. Through its 6 O, Os shares edges with 3 Al, and corners with 6 Ca.", "The magnetic order is undecided, since the lowest states are too close to rank with confidence.", "The Os ions lie on a symmetry axis and, by a rough count from the net moment, may have their d level partly filled, and no run started from a Jahn–Teller distortion that alternates from ion to ion. So r²SCAN could have missed a gap that needs such a distortion, or an order of the orbitals or charges.", "Any gap is under 0.05 eV, as the valence and conduction bands touch or nearly do. They are at most 0.04 eV apart.", "With spin–orbit coupling it has no gap, as the valence and conduction bands, of both spins together, overlap by at least 0.04 eV."]}, "run_times": {"relaxation_and_ground_state": ["The learned potential PET-MAD, first guess at the structure, which DFT may not use (18 atoms): 10 s on 4 vCPUs (AMD EPYC).", "r²SCAN single point, 4 runs (18 atoms): from 15 s (150 k-points, light settings) to 36 s (150 k-points, spin-polarised, light settings) on 4 vCPUs (Intel Xeon), summing to 92 s.", "r²SCAN single point, 8 runs (spin-polarised): from 7 s (18 atoms, 192 k-points, light settings) to 69 s (36 atoms, 300 k-points) on 16 vCPUs, summing to 4.2 min.", "r²SCAN relaxation (18 atoms, 256 k-points, spin-polarised, 6 steps): 21 s on 16 vCPUs (Intel Xeon).", "r²SCAN single point with band energies, 5 runs (18 atoms, 600 k-points, spin-polarised): from 14 s (bands at 12 k-points) to 63 s (bands at 147 k-points) on 16 vCPUs, summing to 3.3 min.", "r²SCAN single point with density of states (18 atoms, 108 k-points, 864-point k-mesh for the density of states, spin-polarised): 18 s on 16 vCPUs (Intel Xeon).", "r²SCAN+SOC single point with density of states (18 atoms, 108 k-points, 864-point k-mesh for the density of states): 47 s on 16 vCPUs (Intel Xeon).", "r²SCAN+SOC single point with band energies (18 atoms, 108 k-points, bands at 18 k-points): 27 s on 16 vCPUs (Intel Xeon).", "Together these used 2.6 vCPU-hours."]}}